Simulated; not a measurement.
{"formula": "TiO2", "space_group": "I4_1/amd", "property": "relaxed structure and ground state", "method": {"name": "optB88-vdW", "program": "VASP 6.6.1", "in_general": "The crystal is relaxed with density functional theory in VASP, a plane-wave PAW code, using optB88-vdW, a nonlocal van der Waals functional, with spin. DFT starts from a learned potential's guess (PET-MAD or PET-OMat) where that lies near the starting structure, and from the starting structure too where the guess goes far. A few collinear magnetic orders are tried wherever a moment survives, and the relaxation keeps the starting symmetry unless such an order lowers it. All this is at 0 K, for perfectly ordered crystals, without zero-point energy, spin–orbit coupling or a Hubbard U. VASP gives the energies, forces and stresses, and our own optimiser moves the atoms and the cell, with the stress corrected for the finite cutoff."}, "values": {"volume_Å3_per_atom": 11.54, "density_g_per_cm3": 3.83, "formation_energy_eV_per_atom": -3.324, "band_gap_eV": 2.06, "least_direct_gap_eV": 2.42, "magnetic_order": "none"}, "structure": {"origin_choice": 2, "cell": {"a": 3.8, "c": 9.589}, "sites": [["Ti", "4a", 0, 0.75, 0.125], ["O", "8e", 0, 0.25, 0.0831]], "relaxed_in": "optB88-vdW", "starting_structure": "a measured one from the Crystallography Open Database", "before_relaxation": {"space_group": "I4_1/amd", "origin_choice": 2, "cell": {"a": 3.785, "c": 9.52}, "sites": [["Ti", "4a", 0, 0.75, 0.125], ["O", "8e", 0, 0.25, 0.0852]]}}, "measured": ["Measured at 298 K: a = 3.785 Å and c = 9.520 Å (Rezaee et al., CrystEngComm, 2011; COD 7206075). The relaxed volume is 1.5% larger. In the measured cell, the relaxed fractional coordinates put every atom within 0.02 Å of its measured place."], "notes_on_the_results": {"notes": ["Relaxed TiO₂: space group I4_1/amd, 6 atoms in the primitive cell, 11.54 Å³ per atom, 3.83 g/cm³", "Neighbours: Ti has 6 O (4 at 1.94 and 2 at 2.00 Å) [TiO₆ octahedron, angles 78 to 102°]. O has 3 Ti (2 at 1.94 and 1 at 2.00 Å). The shortest Ti–Ti distance is 3.06 Å.", "Formation energy: −3.324 eV per atom, from hcp Ti (space group P6_3/mmc) and O₂ molecules.", "Magnetism: no moments survive from a start with parallel spins.", "Band gap (optB88-vdW): 2.06 eV, indirect, from a point near k = (0.44, 0.44, 0) to Γ. The least direct gap is 2.42 eV, at a point near k = (0, 0, 0.56). Here k is in the reciprocal axes of the conventional cell."]}, "run_times": {"this_calculation": ["VASP, optB88-vdW single point, 2 runs (6 atoms): 37 s (75 k-points, spin-polarised, light settings) and 40 s (256 k-points) on 16 vCPUs (AMD EPYC).", "The learned potential PET-OMat, finite-difference Hessian to precondition DFT's relaxation (6 atoms): 8 s on 4 vCPUs (Intel Xeon).", "VASP, optB88-vdW relaxation (6 atoms, 75 k-points, 3 steps): 63 s on 16 vCPUs (Intel Xeon).", "VASP, optB88-vdW single point with band energies (6 atoms, 147 k-points, bands at 116 k-points): 53 s on 16 vCPUs (AMD EPYC).", "Together these used 52 vCPU-minutes."]}}